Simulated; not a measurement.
{"formula": "BaSb2B2O7", "space_group": "R32", "property": "lattice thermal conductivity", "of": {"temperature_K": 300}, "method": {"name": "the phonons' Boltzmann equation with three-phonon, four-phonon and isotope scattering, and wave-like tunnelling between branches, on forces from r²SCAN", "program": "The DFT code, and phono3py 4.13, with our own scripts for the force constants, the four-phonon rates and the isotopes' scattering", "known_error": "In our test of r²SCAN near 300 K on 44 crystals that are bonded in three dimensions, it lay typically 13% above single crystals' measured values and 50% above polycrystals', and one in ten was off by a factor of 2. Our first tests had four-phonon rates from the quartic constants alone. With this record's method, on r²SCAN's or r²SCAN+rVV10's forces from the DFT code, 68 crystals' conductivities near 300 K lay a median of 12% above their measured values, and missed them by a factor of 1.3 on average. Most of those have no molecular ion."}, "notes": ["The crystal is taken as perfectly ordered, and any mixing of its elements on one kind of site, as in a solid solution, would usually lower the conductivity, and greatly if their masses differ widely.", "The conductivity is a mean over directions, for the perfect lattice as it is at 0 K, whether or not that survives to this temperature.", "The force constants were fitted to the forces in 118 randomly displaced supercells, with Born charges found by perturbation theory with r²SCAN.", "The strongest bonds set the cubic forces' share, which says little of a loosely held atom.", "The carriers' medians are weighted by the heat that each mode carries, and that of the free path needn't be the product of the other two. These medians follow whichever modes still carry the heat, so more scattering can raise them.", "Branches are counted from the lowest at each wavevector.", "The phonons' mesh has 729 wavevectors, and a listed mode's share of the heat is that of all its equivalent wavevectors together. The modes nearest Γ also stand for the longer waves that the mesh misses, so their shares, and those of the lowest frequencies, depend on the mesh. The four-phonon rates are sampled at random, so the lifetime and share of a mode that is scattered mostly that way can be far off.", "Tunnelling between branches is in the conductivity, and is left out of the shares of the heat and of the medians.", "An element's sites are numbered in the order in which the structure lists them.", "Wavevectors q are in the reciprocal axes of the conventional cell.", "The values leave out spin–orbit coupling.", "The remaining notes are on the crystal's structure and ground state.", "The gap in r²SCAN is typically 20 to 30% too narrow, by our tests."], "values": {"conductivity_W_per_m_K": 1.7, "conductivity_by_axis_W_per_m_K": {"a": 2.0, "b": 2.0, "c": 1.1}, "isotopically_pure_conductivity_W_per_m_K": 1.7, "conductivity_in_100_nm_grains_W_per_m_K": 1.5, "conductivity_by_axis_within_one_100_nm_grain_W_per_m_K": {"a": 1.8, "b": 1.8, "c": 0.94}, "frequency_below_which_heat_is_carried_in_100_nm_grains_cm-1": {"50%": 57, "90%": 183}, "percent_of_heat_by_the_lowest_three_branches_in_100_nm_grains": 58, "lattice_thermal_diffusivity_mm2_per_s": 0.85, "isochoric_heat_capacity_MJ_per_m3_K": 2.02, "heat_carriers": {"median_free_path_nm": null, "median_speed_km_per_s": 2.2, "median_lifetime_ps": null, "percent_of_heat_capacity_that_carries_half_the_heat": null}, "frequency_below_which_heat_is_carried_cm-1": {"50%": 54, "90%": 168}, "percent_of_heat_by_frequency_cm-1": {"0 to 50": 41, "50 to 100": 34, "100 to 150": 13, "150 to 200": 5, "200 to 250": 1, "250 to 300": 1, "300 to 350": 1, "over 350": 5}, "percent_of_heat_by_branch": {"1": 24, "2": 23, "3": 15, "4": 6, "5": 4, "6": 2, "7 to 36": 26}, "modes_that_carry_the_most_heat": [{"branch": 3, "at": "q = (1/9, 0, 0)", "equivalent_wavevectors": 6, "frequency_cm-1": 48, "speed_km_per_s": 5.2, "lifetime_ps": null, "percent_of_heat": null}, {"branch": 2, "at": "q = (1/9, 0, 0)", "equivalent_wavevectors": 6, "frequency_cm-1": 26, "speed_km_per_s": 2.5, "lifetime_ps": null, "percent_of_heat": null}, {"branch": 2, "at": "q = (0, 1/9, 1/3)", "equivalent_wavevectors": 6, "frequency_cm-1": 30, "speed_km_per_s": 2.8, "lifetime_ps": null, "percent_of_heat": null}, {"branch": 3, "at": "q = (0, 0, 1/3)", "equivalent_wavevectors": 2, "frequency_cm-1": 21, "speed_km_per_s": 4.1, "lifetime_ps": null, "percent_of_heat": null}, {"branch": 1, "at": "q = (0, 1/9, 1/3)", "equivalent_wavevectors": 6, "frequency_cm-1": 25, "speed_km_per_s": 2.4, "lifetime_ps": null, "percent_of_heat": null}, {"branch": 3, "at": "q = (1/9, 0, 1/3)", "equivalent_wavevectors": 6, "frequency_cm-1": 50, "speed_km_per_s": 4.0, "lifetime_ps": null, "percent_of_heat": null}, {"branch": 1, "at": "q = (1/9, 0, 0)", "equivalent_wavevectors": 6, "frequency_cm-1": 18, "speed_km_per_s": 2.2, "lifetime_ps": null, "percent_of_heat": null}, {"branch": 1, "at": "q = (1/9, 0, 1/3)", "equivalent_wavevectors": 6, "frequency_cm-1": 24, "speed_km_per_s": 2.4, "lifetime_ps": null, "percent_of_heat": null}], "heat_capacity_weighted_anharmonic_linewidth_percent_of_frequency": 3.7, "cubic_forces_at_classical_thermal_displacements_percent_of_harmonic": 14, "four_phonon_percent_of_heat_carrying_phonons_scattering": 23, "tunnelling_percent_of_conductivity": 16}, "structure": {"cell": {"a": 5.102, "c": 22.035}, "sites": [["Ba", "3a", 0, 0, 0], ["Sb", "6c", 0, 0, 0.209], ["B", "6c", 0, 0, 0.4337], ["O", "3b", 0, 0, 0.5], ["O", "18f", 0.0282, 0.5672, 0.0749]], "relaxed_in": "r²SCAN", "starting_structure": "a calculated one, made by putting other elements into a structure from the Materials Project or the Crystallography Open Database and relaxing it with the learned potential PET-OMat"}, "ground_state": {"method": "r²SCAN", "program": "dft", "energy_above_hull_meV_per_atom": 8, "magnetic_order": "none"}, "notes_on_the_results": {"notes": ["The isotopes' scattering is by Tamura's formula, with each atom's density of modes from our own sum over 27,777 wavevectors, in place of phono3py's widths.", "The four-phonon rates are our own sum of the golden rule. Beside the quartic constants, their amplitude has the cubic ones in second order, which cancel much of the quartic term where stiff bonds swing.", "Resonances, which the three-phonon rates already count, are subtracted from the four-phonon ones, and a rate that then falls below zero is set to zero.", "The conductivity along c may not be converged, since the mesh of phonons has no more wavevectors along c than the coarser one that checks it.", "In a piezoelectric crystal single modes' lifetimes are sensitive to the dynamical quadrupoles, which are left out. So the listed modes have no lifetimes or shares of the heat, and only the speed is given for the carriers.", "The conductivity would be 30% higher without four-phonon scattering, and 2% lower in the relaxation-time approximation.", "Our own correction for the longest sound waves, which phono3py's mesh samples poorly, gives 8% of the conductivity.", "The grains' walls are taken to scatter every phonon. The conductivity in grains includes 0.28 W/(m K) of tunnelling, which was calculated again with the walls' scattering added to the modes' widths. The values by axis within one grain include tunnelling.", "Tunnelling isn't calculated again for the mean values without four-phonon scattering and with one isotope of each element, but is held at 0.28 W/(m K).", "By the fitted force constants, the lowest optical mode at Γ is 67 cm⁻¹, with 51% of its kinetic energy on O (50% on O2) and 43% on Ba; and the lowest mode of the waves that double the cell, at q = (1/2, 0, 1/2), is 37 cm⁻¹, moving the atoms mostly perpendicular to c, with 44% of its kinetic energy on Ba, 28% on O (26% on O2) and 26% on Sb. Under 40 cm⁻¹ the fit can be off by tens of cm⁻¹, and can hide a weak instability. A mode can be low because its atoms are heavy, so these shares needn't show which atom is held most loosely.", "A separate calculation of its harmonic spectrum, by frozen waves, found no imaginary mode at its own wavevectors."]}, "run_times": {"this_property": ["Drawing of randomly displaced supercells: 2 s on 4 vCPUs (AMD EPYC).", "r²SCAN single point, 82 runs: from 12 s (36 atoms, 2×2×2 k-mesh) to 23 s (60 atoms, 4 k-points) on 4 vCPUs (AMD EPYC), summing to 24 min.", "r²SCAN single point, 40 runs (60 atoms): from 5 s (6 k-points) to 14 s (12 k-points) on 16 vCPUs (AMD EPYC), summing to 6.2 min.", "r²SCAN DFPT permittivity and Born charges with their ground state (12 atoms, 64 k-points, further k-points of its own for the field's response): 10 s on 16 vCPUs (AMD EPYC).", "phono3py and our own script, phonon Boltzmann transport with three-phonon scattering and randomly sampled four-phonon processes, after a fit of force constants to given forces (12 atoms, 729 three-phonon q-points): 12 min on 16 vCPUs (AMD EPYC).", "Together these used 6.6 vCPU-hours."]}}